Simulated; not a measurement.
{"formula": "Ti6Al2C", "space_group": "Fm-3m", "property": "magnetic moments under pressure", "method": {"name": "r²SCAN, from cells of slightly less and more volume with the shape and atoms relaxed, at 0 K", "program": "dft", "known_error": "In our tests of r²SCAN on three strongly magnetic metals, the net moment's fall with pressure was within 12% of the measured one in two of them, but three times too small in YFe₂, and in 29 crystals whose d ln m/d ln V was 1 or more, another meta-GGA found no magnetic order in half, and typically differed by a factor of two in the rest."}, "caution": "Some of these results are doubtful; see the notes after them.", "values": {"log_moment_slope_with_log_volume": 1.77, "hydrostatic_bulk_modulus_GPa": 133}, "structure": {"cell": {"a": 8.228}, "sites": [["Ti", "24e", 0.2549, 0, 0], ["Al", "8c", 0.25, 0.25, 0.25], ["C", "4a", 0, 0, 0]], "relaxed_in": "r²SCAN", "starting_structure": "a calculated one from the Alexandria database"}, "ground_state": {"method": "r²SCAN", "program": "dft", "energy_above_hull_meV_per_atom": 48, "magnetic_order": "ferromagnetic"}, "notes_on_the_results": {"notes": ["With 2% less and more volume (steps of 0.02 in ln V), and the shape and atoms relaxed, in the same magnetic order, the pressure changes by +2.76 and −2.55 GPa, which is a bulk modulus of 133 GPa.", "The integral of the spin density's size, which is 0.27 μB per atom, changes by −3.00% when squeezed and by +4.06% when stretched, so d ln m/d ln V is 1.77. The net moment changes by −0.065 and +0.090 μB per formula unit.", "Its elastic constants didn't settle whether the structure is mechanically stable, and these results are for it with its symmetry kept.", "The remaining notes are on the crystal's structure and ground state.", "DFT often gives a metal weak moments that the real one lacks, so this one's may not be real."]}, "run_times": {"this_property": ["r²SCAN relaxation in a fixed cell, 3 runs (9 atoms, 9×9×9 k-mesh, spin-polarised): from 8 s (1 step) to 16 s (3 steps) on 16 vCPUs (AMD EPYC), summing to 38 s."]}}